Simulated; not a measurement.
{"material": "amorphous SiO₂/largely crystalline HfO₂ with an oxide layer of 75% Ag and 25% B", "family": "dipole layers between amorphous silica and largely crystalline hafnia", "design": {"dopant": "B", "codopant": "Ag", "share": 75}, "added_cations_1e14_per_cm2": {"Ag": 5.44, "B": 1.81}, "method": "Learned potentials made this structure. NEP89 quenched the two films, and PET-MAD relaxed them, and then, with every mass set to 25 u, melted the middle of the stack at 5000 K, held it at 3200 K for 4.5 ps, cooled it to 1400 K in 9 ps and then to 100 K, and relaxed it. r²SCAN at 500 eV (PAW, Γ point, dipole correction) then relaxed it for up to 12 steps, towards 0.12 eV/Å. Atoms tagged 0 stayed where the potentials put them, and those tagged 2 moved as one body. The undoped stacks' and crystalline oxides' values were calculated beforehand in the DFT code, with the same PAW files. A threshold shift is the vacuum step of a blank, which is the same stack with a layer of HfO₂, less this stack's.", "check_against_measurements": "This method missed its check: for six elements, differences between mean shifts were 0.32 V off, where 0.25 was allowed and predicting no change gives 0.44. That supports a large change's direction, and not its size. The other quantities are unchecked. No measured shift was compared for Ag. No measured shift was compared for B.", "limits": "There is no silicon channel, gate metal or fixed charge, and the layer was put at the interface by hand. The potentials have no explicit long-range electrostatics. PET-MAD's energies favour large dipoles more than r²SCAN's do, so it probably exaggerates differences between layers. The slab's free faces can set its gap. The melt's height is fixed by an assumed volume for each oxide, which the added thickness mostly repeats.", "note": "This is one small glass. Its step scatters from glass to glass by 0.6 to 1.2 V, depending on the layer, so only the mean of many is a prediction. A state's shares are as the DFT code divides it among the atoms, and another division would give other shares.", "zero_of_the_shifts": "The blank only adds HfO₂ to HfO₂, which should shift nothing, yet its vacuum step lies 0.26 ± 0.05 V from that of the stack with no layer, for an unknown cause. So the zero of these shifts is unsure by about that much, and those from the blank were mostly more negative than the measured ones.", "threshold_shift_of_all_cells_V": {"mean": -0.777, "standard_error": 0.094, "cells": 124, "mean_from_the_stack_with_no_layer": -0.51}, "r2SCAN": {"vacuum_step_hafnia_less_silica_eV": -0.955, "slab_gap_eV": 2.497, "highest_filled_state_shares": {"O": 0.33, "Si": 0.0, "Hf": 0.03, "Ag": 0.64, "B": 0.01}, "lowest_empty_state_shares": {"O": 0.42, "Si": 0.02, "Hf": 0.05, "Ag": 0.5, "B": 0.01}, "threshold_shift_V": -0.275, "largest_force_left_eV_per_angstrom": 0.056, "dopants": {"Ag": {"effective_coordination_number": 2.97, "oxygen_bond_angstrom": 2.258, "share_of_its_oxygens_on_Si": 0.31, "share_of_its_oxygens_on_Hf": 0.69}, "B": {"effective_coordination_number": 2.49, "oxygen_bond_angstrom": 1.317, "share_of_its_oxygens_on_Si": 0.0, "share_of_its_oxygens_on_Hf": 0.8}}, "Si_O_Si_bridges": 47, "oxygens_on_one_Si": 2, "O_O_bonds": 0}, "structure_from_the_learned_potentials": {"cell_angstrom": [10.5, 10.5, 29.0], "elements": "O Si O O Si Si O O O O O Si O Si O Si O O Si O O O O Si Si O Si O Si O Si O O O Si Si O O Si O O O Si O Si O Si Si Si O O O Si Si O O O Si O O O O O O O Si O O O O O O O O O Hf Hf O O O O O O O O Hf O O O O O O O Hf O O O O O O Hf Hf O O O O Hf O Hf Hf O O O Hf Hf O O O O Hf O O O Hf O Hf O O O Hf Hf Hf O Hf O Hf O Hf Hf Hf Hf O O Hf O O Ag O O Ag O B O Ag Ag Ag Ag B", "tags": "10000011001001100010110110111100101010111001000100110000111000100000101021221112222212211222121221111221111112211112122111212222222222111122111111111111111111", "positions_angstrom": [[8.593, 9.251, 9.799], [5.124, 1.172, 6.432], [5.323, 3.706, 8.77], [8.865, 1.651, 6.135], [7.66, 2.62, 6.654], [10.136, 1.412, 7.105], [8.005, 1.71, 12.706], [3.725, 0.315, 10.707], [8.237, 4.099, 6.401], [4.528, 6.225, 8.776], [0.169, 8.45, 12.414], [8.641, 9.618, 8.262], [7.549, 8.554, 5.41], [3.41, 0.797, 12.242], [2.988, 2.366, 12.082], [0.167, 6.698, 8.796], [8.772, 8.165, 7.56], [3.753, 8.69, 9.237], [2.826, 9.975, 9.637], [9.89, 0.076, 7.983], [9.64, 4.003, 10.571], [4.487, 0.557, 13.38], [0.75, 8.021, 8.0], [9.723, 7.288, 11.787], [0.86, 9.853, 11.956], [2.434, 0.303, 8.296], [7.4, 8.746, 10.768], [8.147, 7.715, 11.772], [2.233, 3.334, 11.028], [3.216, 4.128, 10.039], [5.025, 7.752, 8.82], [9.002, 6.321, 5.591], [6.328, 1.922, 10.515], [10.246, 2.674, 8.133], [9.575, 1.65, 13.241], [6.013, 2.256, 8.967], [10.303, 0.549, 12.292], [3.163, 4.462, 7.372], [10.06, 2.622, 9.776], [1.427, 4.497, 11.838], [7.054, 10.171, 11.454], [3.552, 1.296, 6.052], [1.809, 5.321, 7.07], [2.176, 10.318, 12.784], [9.44, 5.14, 6.62], [1.423, 5.681, 8.623], [2.34, 0.419, 6.686], [10.322, 4.414, 12.013], [8.935, 7.883, 5.951], [7.305, 10.165, 7.537], [1.406, 9.666, 10.422], [10.049, 3.218, 13.09], [4.047, 4.688, 8.764], [1.264, 8.144, 6.45], [5.156, 1.198, 8.07], [0.493, 4.634, 6.35], [6.188, 8.034, 9.959], [7.61, 1.192, 11.206], [8.936, 1.519, 10.269], [9.471, 5.82, 8.097], [0.996, 1.225, 6.28], [10.416, 8.448, 5.547], [9.781, 5.845, 12.559], [2.024, 6.709, 6.204], [6.22, 2.295, 5.942], [6.49, 9.203, 6.489], [7.465, 2.416, 8.258], [5.609, 8.139, 7.344], [10.289, 7.016, 10.3], [2.268, 9.375, 6.163], [1.1, 2.381, 10.3], [5.518, 10.246, 5.754], [4.38, 5.046, 23.54], [2.655, 7.028, 18.321], [6.864, 10.294, 21.772], [8.339, 3.295, 23.159], [9.339, 6.746, 19.518], [2.548, 9.682, 18.814], [0.075, 6.762, 17.881], [1.614, 3.292, 21.774], [4.382, 8.544, 23.537], [6.861, 3.296, 21.777], [9.587, 3.303, 21.572], [4.382, 1.544, 23.537], [0.228, 3.508, 17.846], [5.749, 5.046, 22.067], [4.34, 10.297, 21.58], [10.417, 10.124, 17.534], [7.988, 3.282, 17.871], [1.614, 6.791, 21.776], [1.94, 1.54, 23.587], [9.634, 1.547, 23.526], [5.587, 1.596, 19.963], [0.501, 5.042, 22.059], [9.752, 1.294, 14.793], [7.194, 8.546, 23.588], [1.939, 5.039, 23.589], [0.127, 1.506, 19.944], [2.281, 5.228, 16.362], [5.224, 0.23, 17.728], [1.301, 8.57, 17.913], [0.504, 8.541, 22.056], [4.336, 6.797, 21.581], [5.574, 5.124, 19.893], [0.245, 8.549, 19.832], [8.199, 1.373, 19.359], [6.652, 1.615, 18.021], [0.23, 5.1, 19.955], [4.249, 10.444, 19.38], [0.504, 1.541, 22.056], [7.195, 1.544, 23.587], [7.652, 7.165, 18.141], [8.256, 5.048, 19.504], [9.467, 10.327, 19.486], [4.252, 3.254, 19.498], [1.94, 8.543, 23.587], [5.052, 6.306, 17.53], [6.863, 6.794, 21.777], [1.617, 10.292, 21.77], [1.361, 5.141, 18.172], [7.892, 9.622, 17.836], [7.557, 5.146, 16.095], [9.633, 5.047, 23.533], [9.396, 3.217, 19.372], [9.634, 8.543, 23.528], [8.34, 6.793, 23.16], [4.334, 3.3, 21.582], [9.587, 6.796, 21.571], [7.192, 5.044, 23.59], [3.085, 3.291, 23.166], [8.34, 10.293, 23.157], [5.752, 1.544, 22.065], [9.59, 10.295, 21.571], [3.087, 10.291, 23.163], [7.402, 1.185, 16.186], [6.845, 5.018, 17.969], [2.985, 4.797, 19.339], [4.313, 6.684, 19.451], [3.086, 6.791, 23.166], [5.752, 8.545, 22.065], [3.469, 6.716, 16.301], [5.118, 8.498, 19.824], [5.482, 3.348, 17.875], [8.917, 10.365, 16.058], [3.13, 1.73, 19.168], [4.126, 6.608, 14.329], [6.022, 1.029, 14.658], [2.39, 8.402, 16.151], [8.71, 8.932, 14.916], [1.432, 1.498, 17.793], [8.187, 8.587, 19.865], [4.647, 5.748, 13.542], [5.193, 4.892, 12.817], [3.482, 9.873, 14.994], [6.76, 4.361, 14.282], [8.137, 7.018, 15.37], [9.145, 3.426, 15.767], [7.73, 8.469, 18.554]]}, "structure_after_r2SCAN": {"cell_angstrom": [10.5, 10.5, 29.0], "elements": "O Si O O Si Si O O O O O Si O Si O Si O O Si O O O O Si Si O Si O Si O Si O O O Si Si O O Si O O O Si O Si O Si Si Si O O O Si Si O O O Si O O O O O O O Si O O O O O O O O O Hf Hf O O O O O O O O Hf O O O O O O O Hf O O O O O O Hf Hf O O O O Hf O Hf Hf O O O Hf Hf O O O O Hf O O O Hf O Hf O O O Hf Hf Hf O Hf O Hf O Hf Hf Hf Hf O O Hf O O Ag O O Ag O B O Ag Ag Ag Ag B", "tags": "10000011001001100010110110111100101010111001000100110000111000100000101021221112222212211222121221111221111112211112122111212222222222111122111111111111111111", "positions_angstrom": [[8.591, 9.26, 9.797], [5.124, 1.172, 6.432], [5.323, 3.706, 8.77], [8.865, 1.651, 6.135], [7.66, 2.62, 6.654], [10.136, 1.412, 7.105], [8.025, 1.728, 12.687], [3.705, 0.34, 10.679], [8.237, 4.099, 6.401], [4.528, 6.225, 8.776], [0.178, 8.445, 12.404], [8.641, 9.618, 8.262], [7.549, 8.554, 5.41], [3.396, 0.808, 12.215], [2.989, 2.384, 12.085], [0.167, 6.698, 8.796], [8.772, 8.165, 7.56], [3.753, 8.69, 9.237], [2.824, 9.969, 9.63], [9.89, 0.076, 7.983], [9.645, 4.011, 10.556], [4.511, 0.538, 13.296], [0.75, 8.021, 8.0], [9.718, 7.288, 11.785], [0.857, 9.846, 11.929], [2.434, 0.303, 8.296], [7.4, 8.749, 10.766], [8.145, 7.711, 11.758], [2.233, 3.343, 11.026], [3.218, 4.134, 10.038], [5.025, 7.752, 8.82], [9.002, 6.321, 5.591], [6.327, 1.925, 10.513], [10.246, 2.674, 8.133], [9.607, 1.634, 13.202], [6.013, 2.256, 8.967], [10.284, 0.538, 12.209], [3.163, 4.462, 7.372], [10.064, 2.625, 9.775], [1.428, 4.511, 11.819], [7.058, 10.177, 11.448], [3.552, 1.296, 6.052], [1.809, 5.321, 7.07], [2.158, 10.346, 12.76], [9.44, 5.14, 6.62], [1.423, 5.681, 8.623], [2.34, 0.419, 6.686], [10.327, 4.42, 11.998], [8.935, 7.883, 5.951], [7.305, 10.165, 7.537], [1.412, 9.638, 10.404], [10.074, 3.203, 13.058], [4.047, 4.688, 8.764], [1.264, 8.144, 6.45], [5.156, 1.198, 8.07], [0.493, 4.634, 6.35], [6.186, 8.04, 9.954], [7.614, 1.195, 11.192], [8.928, 1.53, 10.246], [9.471, 5.82, 8.097], [0.996, 1.225, 6.28], [10.416, 8.448, 5.547], [9.79, 5.846, 12.548], [2.024, 6.709, 6.204], [6.22, 2.295, 5.942], [6.49, 9.203, 6.489], [7.465, 2.416, 8.258], [5.609, 8.139, 7.344], [10.279, 7.02, 10.293], [2.268, 9.375, 6.163], [1.105, 2.386, 10.295], [5.518, 10.246, 5.754], [4.394, 5.064, 23.373], [2.67, 7.038, 18.177], [6.878, 10.313, 21.605], [8.353, 3.314, 22.992], [9.352, 6.754, 19.348], [2.589, 9.71, 18.57], [0.095, 6.765, 17.715], [1.629, 3.31, 21.606], [4.396, 8.562, 23.37], [6.876, 3.314, 21.61], [9.601, 3.322, 21.405], [4.397, 1.563, 23.37], [0.272, 3.526, 17.69], [5.764, 5.064, 21.9], [4.354, 10.315, 21.413], [10.412, 10.085, 17.361], [8.025, 3.298, 17.675], [1.629, 6.81, 21.609], [1.954, 1.558, 23.42], [9.648, 1.565, 23.358], [5.627, 1.613, 19.788], [0.515, 5.061, 21.892], [9.826, 1.23, 14.727], [7.208, 8.564, 23.421], [1.953, 5.058, 23.422], [0.159, 1.514, 19.765], [2.343, 5.202, 16.226], [5.23, 0.272, 17.544], [1.314, 8.569, 17.735], [0.518, 8.559, 21.889], [4.35, 6.816, 21.414], [5.589, 5.135, 19.739], [0.283, 8.567, 19.668], [8.24, 1.39, 19.178], [6.672, 1.652, 17.871], [0.252, 5.118, 19.79], [4.268, 10.461, 19.205], [0.519, 1.56, 21.889], [7.209, 1.562, 23.42], [7.661, 7.175, 17.992], [8.285, 5.053, 19.308], [9.507, 10.344, 19.323], [4.277, 3.278, 19.339], [1.954, 8.561, 23.42], [5.071, 6.321, 17.392], [6.878, 6.813, 21.61], [1.631, 10.311, 21.604], [1.399, 5.165, 18.025], [7.86, 9.63, 17.674], [7.382, 5.136, 15.853], [9.647, 5.066, 23.366], [9.419, 3.235, 19.201], [9.649, 8.562, 23.361], [8.354, 6.812, 22.993], [4.349, 3.319, 21.415], [9.601, 6.814, 21.404], [7.207, 5.063, 23.423], [3.099, 3.309, 22.999], [8.355, 10.312, 22.99], [5.766, 1.563, 21.898], [9.604, 10.314, 21.404], [3.101, 10.309, 22.996], [7.427, 1.202, 16.023], [6.852, 5.046, 17.754], [3.008, 4.811, 19.196], [4.336, 6.698, 19.291], [3.101, 6.809, 22.999], [5.767, 8.564, 21.898], [3.509, 6.696, 16.146], [5.143, 8.521, 19.66], [5.498, 3.367, 17.706], [8.882, 10.309, 15.917], [3.148, 1.747, 19.054], [4.428, 6.531, 14.308], [5.973, 0.963, 14.618], [2.383, 8.351, 15.962], [8.587, 8.931, 14.731], [1.502, 1.516, 17.584], [8.217, 8.606, 19.702], [5.03, 5.679, 13.567], [5.6, 4.839, 12.856], [3.535, 9.885, 14.976], [6.981, 3.615, 14.261], [7.983, 7.009, 15.146], [9.357, 3.491, 15.725], [7.731, 8.482, 18.404]]}, "run_times": ["melt and quench of 2 cells with the learned potential PET-MAD, 64 runs (158 atoms): 3,214 to 6,331 s each on 4 vCPUs (AMD EPYC, Intel Xeon).", "r²SCAN relaxation, 126 runs (158 atoms): 135 to 856 s each on 16 vCPUs (AMD EPYC, Intel Xeon).", "HSE06 single point, 4 runs (158 atoms): 378 to 540 s each on 16 vCPUs (AMD EPYC)."]}